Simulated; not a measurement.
{"formula": "C6H5O7PSSn2", "space_group": "P-1", "property": "band gap", "method": {"name": "HSE06, without phonons or spin–orbit coupling, but for the values that name the coupling", "program": "dft"}, "notes": ["The change that spin–orbit coupling makes to the gap is from HSE06 made self-consistent with it.", "Coordinates of k are in the reciprocal axes of the conventional cell."], "structure": {"cell": {"a": 6.904, "b": 8.318, "c": 9.978, "alpha": 81.28, "beta": 87.04, "gamma": 75.29}, "sites": [["Sn", "2i", 0.1385, 0.1167, 0.3516], ["Sn", "2i", 0.3127, 0.3425, 0.5777], ["H", "2i", 0.0566, 0.6998, 0.4522], ["H", "2i", 0.1578, 0.8957, 0.1313], ["H", "2i", 0.2683, 0.4335, 0.9655], ["H", "2i", 0.2554, 0.0392, 0.9113], ["H", "2i", 0.3757, 0.5744, 0.7479], ["C", "2i", 0.2046, 0.6576, 0.0593], ["C", "2i", 0.2036, 0.8267, 0.0464], ["C", "2i", 0.2664, 0.5654, 0.9531], ["C", "2i", 0.2589, 0.9067, 0.9238], ["C", "2i", 0.3168, 0.8165, 0.8147], ["C", "2i", 0.3239, 0.6457, 0.831], ["P", "2i", 0.3756, 0.9223, 0.6532], ["O", "2i", 0.0586, 0.2973, 0.4867], ["O", "2i", 0.0901, 0.3476, 0.7706], ["O", "2i", 0.1461, 0.3858, 0.1981], ["O", "2i", 0.2112, 0.9316, 0.5522], ["O", "2i", 0.2428, 0.5871, 0.3222], ["O", "2i", 0.3995, 0.0917, 0.6803], ["O", "2i", 0.4218, 0.1812, 0.3972], ["S", "2i", 0.1221, 0.5612, 0.2146]], "relaxed_in": "r²SCAN+rVV10", "starting_structure": "a measured one from the Crystallography Open Database"}, "values": {"band_gap_eV": 4.18, "gap_type": "indirect", "valence_top_at": "Γ", "conduction_bottom_at": "zone-boundary point k = (0.5, 0, 0.5)", "least_direct_gap_eV": 4.27, "least_direct_gap_at": "zone-boundary point k = (0, 0.5, 0)", "band_gap_with_spin_orbit_eV": 4.18, "least_direct_gap_with_spin_orbit_eV": 4.26}, "ground_state": {"method": "r²SCAN+rVV10", "program": "dft", "energy_above_hull_meV_per_atom": 237, "band_gap_eV": 3.46, "band_gap_with_spin_orbit_eV": 3.46, "magnetic_order": "none"}, "notes_on_the_results": {"on_the_method": {"known_error": "In our tests on crystals other than halides to which it gave 4 to 6 eV, HSE06 missed 14 measured band gaps by 0.4 eV on average, nearly always too narrow, and 28 edges of absorption by as much, either way."}}, "run_times": {"this_property": ["HSE06 single point with band energies, 2 runs (44 atoms): 28 s (8 k-points, bands at 1 k-point) and 46 s (12 k-points, bands at 6 k-points) on 16 vCPUs (AMD EPYC).", "HSE06+SOC single point with band energies (44 atoms, 8 k-points, bands at 1 k-point): 2.4 min on 32 vCPUs (AMD EPYC).", "Together these used 97 vCPU-minutes."]}}